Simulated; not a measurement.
{"formula": "BaCa2Ag", "space_group": "Cmcm", "property": "magnetic ground state among collinear orders", "method": {"name": "r²SCAN", "program": "dft", "known_error": "On metals with no moment on V to Ni or in an f shell in our tests, it told rightly whether a magnet has a net moment or is an antiferromagnet in 4 of 7, gave moments to 7 of 18 that have no magnetic order, and made weak magnets' moments several times too large. Its competing phases and elements may have used any of our builds. Put on one zero, their energies agreed within 0.13 meV per atom in nine of ten, but about one magnetic run in fifty ended in another state."}, "notes": ["The moments are spins alone, and a site's is that within a sphere whose radius is about 0.4 of its atom's shortest bond.", "The polarisation is averaged over about 0.1 eV."], "caution": "Some of these results are doubtful; see the notes after them.", "values": {"magnetic_order": "ferromagnetic", "kind_of_order_is_decided_in_this_method": false, "net_moment_μB_per_formula_unit": 0.28, "magnetisation_T": 0.021, "site_moments_μB": {"Ba": 0.04}, "spin_polarisation_at_fermi_level_percent": 5, "list_of_orders": [{"order": "parallel spins", "energy_meV_per_magnetic_atom": 0}, {"order": "no moments", "energy_meV_per_magnetic_atom": 8.5}]}, "structure": {"cell": {"a": 4.652, "b": 13.132, "c": 10.234}, "sites": [["Ba", "4c", 0, 0.0617, 0.25], ["Ca", "8f", 0, 0.3482, 0.0627], ["Ag", "4c", 0, 0.7635, 0.25]], "relaxed_in": "r²SCAN", "starting_structure": "a calculated one from the Alexandria database"}, "ground_state": {"method": "r²SCAN", "program": "dft", "energy_above_hull_meV_per_atom": 34}, "notes_on_the_results": {"notes": ["By their coarse meshes of k-points, the list's energies can be several meV off.", "The magnetic order is undecided, since no order with opposed spins was tried. The values are for parallel spins. DFT often gives a metal weak moments that the real one lacks, so this one's may not be real.", "This is the lowest state found from two collinear starts. The list's distances and energies, per Ba, are from rougher runs with fewer k-points, on the structure relaxed from parallel spins. With the two compared states relaxed and with the full k-points, the best other state lies 9.3 meV per Ba higher. Most of the moment lies outside the spheres of the atoms that count as magnetic, so these energies aren't couplings between those atoms' spins."]}}